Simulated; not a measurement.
{"material": "amorphous Ge₄₄Te₅₆", "family": "selector and phase-change alloys", "design": {"base": "Ge", "second": "Te", "second_percent": 56, "third": null, "third_percent": 0, "fourth": null, "fourth_percent": 0}, "nominal_atomic_percent": {"Ge": 44.0, "Te": 56.0}, "method": "A learned potential (a NEP) cooled 6 melts of about 100 atoms (starting temperature 1200 K) at 0.7 to 2.1 K/ps, under 0.3 GPa, and another, PET-MAD, annealed them. r²SCAN+rVV10 then relaxed each glass's atoms and volume at 0 K. The melts were cooled under a load, which was chosen to bring six trial glasses near their measured densities. So fast a quench leaves more disorder than a real glass has, and the composition may really crystallise or unmix. The cells were relaxed in r²SCAN+rVV10 at one k-point, without spin, first by VASP and then more tightly by our DFT code, which moved a cell's atoms by up to 0.97 Å. The density, the neighbours, the spectrum and HSE06's levels are our DFT code's, of the cells as it left them. The moduli, the formation energy and any dielectric constant are VASP's, of the cells as VASP had left them. A cell counts as relaxed if no force is over 0.15 eV/Å. A learned potential proposes how the ions follow a strain or a field, and directions in which it slides are pinned. That can leave one cell's modulus a fifth too high. The moduli are Voigt's averages, an upper bound. Neighbours are counted within 0.4 Å of the sum of their covalent radii but not across four-membered rings, and their means are over the atoms. The mean bond length averages each kind of bond's median. The formation energy is from the elements' crystals and molecules, whose runs had their own cutoff and k-meshes, with no correction. The electrons' responses are plain r²SCAN's. The spectrum is our DFT code's, of independent electrons on a 2×2×2 mesh, with the empty bands raised by HSE06's shift. Tauc's line is fitted where α is 100,000 to 400,000 per cm. The index is at 1550 nm, from that spectrum alone. The index leaves out the defects' absorption, below the Tauc gap or under 0.25 eV in r²SCAN. A nearly gapless cell's index can be a fifth from the others'. The gap between a cell's HSE06 levels is left out where its gap at Γ in r²SCAN+rVV10 is under 0.25 eV, as such a cell may have a lower state with spin. In plain r²SCAN the mean gap of the cells whose HSE06 gaps are given is 0.42 eV at Γ, but 0.25 eV on the spectrum's mesh, so a gap at Γ can overstate a cell's band gap.", "check_against_measurements": {"summary": "Against measurements on chalcogenide films and glasses, this method's mean error, and its root-mean-square error in a change, were: density 3% low and 4% (32 cases, and 1 with no value); Young's modulus 14% low and 20% (32 cases); index 7% high and 11% (18 cases); dielectric constant κ 4% high and 24% (8 cases, and 2 with no value); Tauc gap 22% low and 29% (27 cases). Over amorphous materials of all sorts, they were 1% high and 2% for 50 bond lengths, and 1% high and 13% for 53 coordination numbers. Between like materials the Tauc gap did no better than predicting no change. There were too few cases to judge dielectric constant κ. No formation energy or thermal conductivity was compared. The check didn't have our DFT code's relaxation, spectra and levels, so the errors with those are untested.", "properties": {"density": {"bar": "met", "least_change_taken_as_resolved": "10%"}, "Young's modulus": {"bar": "missed, with an error in a change of 20%, against a bar of 13% and 44% for predicting no change", "least_change_taken_as_resolved": "22%"}, "refractive index": {"bar": "missed, with an error in a change of 11%, against a bar of 3.5% and 22% for predicting no change", "least_change_taken_as_resolved": "13%"}, "mean bond length": {"bar": "missed, with an error in a change of 2.7% among films, against a bar of 2% and 22% for predicting no change", "least_change_taken_as_resolved": "4%"}, "mean coordination number": {"bar": "missed, with an error in a change of 13% (15% among films), against a bar of 10% and 69% for predicting no change", "least_change_taken_as_resolved": "17%"}}, "failed": {"Tauc gap, between like materials": "an error in a change of 29%, against a bar of 9% and 24% for predicting no change"}}, "density_g_per_cm3": {"mean": 5.472, "standard_error": 0.061, "cells": 6}, "youngs_modulus_gpa": null, "refractive_index": null, "tauc_gap_ev": {"mean": 0.429, "standard_error": 0.049, "cells": 6}, "mean_coordination": {"mean": 2.923, "standard_error": 0.018, "cells": 6}, "mean_bond_length_angstrom": {"mean": 2.698, "standard_error": 0.018, "cells": 6}, "formation_energy_ev_per_atom": {"mean": 0.059, "standard_error": 0.004, "cells": 6}, "reuss_lower_bound_on_youngs_modulus_gpa": null, "neighbours": {"Ge": {"Ge": {"number": 0.606, "median_distance_angstrom": 2.536}, "Te": {"number": 2.928, "median_distance_angstrom": 2.71}}, "Te": {"Ge": {"number": 2.301, "median_distance_angstrom": 2.71}, "Te": {"number": 0.143, "median_distance_angstrom": 2.865}}}, "spectrum": {"note": "Near and below the gap it includes the defect states that so fast a quench leaves. There one cell's transition can dominate, and so coarse a mesh can exaggerate it. Points that those lowest transitions dominate are left out.", "photon_energy_ev": [0.9, 1.4, 1.9, 2.4, 2.9, 3.4], "epsilon_2": [7.655, 12.312, 14.357, 15.472, 16.338, 15.914]}, "each_cells_hse06_gap_between_levels_at_gamma_ev": [0.604, 0.804, null, 0.513, 0.645, null], "hse06_shift_of_the_spectrum_ev": 0.262, "each_cells_refractive_index": [null, 4.409, 4.527, null, 4.4, 4.968], "notes_on_the_results": {"why_null": "Values of refractive_index and each_cells_refractive_index that aren't known to be sound are left out. Values of youngs_modulus_gpa and reuss_lower_bound_on_youngs_modulus_gpa that aren't known to be sound are left out.", "remarks": ["4 of the 6 melts showed Bragg peaks at first, and ended amorphous only when cooled again, faster.", "Cell 1 gave no response to a field. As VASP had left it, its gap in r²SCAN is under 0.25 eV on the spectrum's finer mesh, which is too narrow for a finite field, and its response is left out.", "Cell 2 gave no response to a field. As VASP had left it, its gap in r²SCAN is under 0.25 eV, which is too narrow for a finite field.", "Cell 3 gave no response to a field. As VASP had left it, its gap in r²SCAN is under 0.25 eV, which is too narrow for a finite field.", "Cell 4 gave no response to a field. As VASP had left it, its gap in r²SCAN is under 0.25 eV on the spectrum's finer mesh, which is too narrow for a finite field, and its response is left out.", "HSE06's highest filled and lowest empty levels at Γ may be a defect's.", "HSE06's shift is how much further apart it puts the six levels on each side of the gap, on average, than r²SCAN does.", "Tauc's line is fitted to the cells' mean r²SCAN spectrum of independent electrons, raised by HSE06's shift, where α is 100,000 to 400,000 cm⁻¹.", "The cells that have a spectrum have a mean density of 5.472 g/cm³."]}, "run_times": ["melt and quench on a learned NEP in LAMMPS, and an anneal on PET-MAD-S 1.6, 6 runs (100 atoms): 686 to 1,038 s each on 4 vCPUs (Intel Xeon).", "r²SCAN+rVV10 relaxation in our DFT code, 6 runs (100 atoms): 76 to 229 s each on 8 vCPUs (AMD EPYC).", "r²SCAN optical spectrum and HSE06 levels in our DFT code, 6 runs (100 atoms): 137 to 371 s each on 16 vCPUs (AMD EPYC, Intel Xeon)."]}